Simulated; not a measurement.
{"series": "Added F atoms in amorphous In–Ga oxides", "what_changes": "Ga's share of the cations, and the rate of cooling where the members' names differ in it", "about": "These values are gathered from the members' own records, and the series may have further members that aren't given here. A pair of members is compared in the methods that have both. The methods disagree on it if two put it in opposite orders, each by more than any stated margin, and it's otherwise too close to tell if one is within that margin. Signs are counted likewise. A percentage is null where the mean size is within the margin. Agreement between methods doesn't show that they're right.", "quantities": [{"quantity": "the mean over sites of the barrier of the lowest hop found at charge −1 (F moves to another place), in eV", "methods_and_checks": ["Plane-wave PAW DFT in our DFT code, in periodic amorphous cells of about 72 metal atoms that a learned potential quenched and r²SCAN relaxed. r²SCAN found the structures, and the hybrids are single points there. DD-PBE0 has 1/ε∞ of exact exchange, and HISS is a double range-separated hybrid. Each site is an O that was chosen at random, apart from its cell's others. \"HSE06, relaxed\" is no single point, but has each structure converged again in HSE06. At each charge DFT relaxed starting structures about the site. Where a first round of those gave a form of the wanted sort, with an even number of electrons, a learned potential proposed more. The lowest form of that sort was taken, which needn't be the lowest in the cell. Where hops were searched, it then settled, step by step, into any lower minimum that it reaches with its charge kept, either over less than 0.2 eV or, if that minimum is no hop away, by a way no higher than its lowest hop. The film wasn't annealed about it. Only the ion F⁻ was searched, between the film's atoms or in the place of an O that it pushes out. The first starts lay within about 3.5 Å of the chosen O, and were followed wherever they relaxed to. A hop moves the defect by over 1.5 Å, or changes which anions are bonded to each other. It keeps its charge all the way, and in r²SCAN has a barrier back of at least 0.15 eV. Ways on which the charge leaves for a band weren't aimed at, and don't count. A move of under 2.5 Å counts only if the ion both loses a metal and gains one. Changing places with an O was hardly searched. A hop may only cross the void that it's in, and leaving that can take several times as much, so the lowest doesn't show how mobile it is. A hop's barrier is r²SCAN's highest saddle over the start, with no zero-point energy or correction for images. Where it has several, those within 0.1 eV of that one were tested too, and some lower ones, as where its prefactor is large. Its rate adds the waiting time over any of them that lengthens the wait by a quarter or more in some method. An untested one may still be the slowest. A rate is along that one way, and counts no time in any minimum but the start. A hop's end may fall further. A single hop may be undone, so these aren't the activation energies of diffusion. A hop is a site's lowest of its sort in r²SCAN, even where the defect would sooner ionise. A site has no value where none of that sort was converged, and may have none where its search suggests a lower one, so those that have one needn't be typical. Nor has it one in a method in which the hop is shallow, with a filled level at its start or a counted saddle over the conduction edge or within 0.3 eV of it. Of a site's hops that end with the same sort of bonds among anions, only the lowest counts, and none does where a lower way was left unjoined. Two sites that lead to one form and hop count once. The methods share their sites, so they can agree on a difference that is only the sites' scatter. At 14 sites of seven such defects in two compositions, r²SCAN's search was repeated with about twice the starts and paths. Two, of F and Cl in an O's place, found lower starts and hadn't ended. Of the others' 14 lowest barriers, eight stayed within 0.05 eV, and six fell, by 3 to 23%, so a lower hop is often missed. Converged again in cells four times as large, in r²SCAN at the lower cutoff, 13 barriers moved by 0.06 eV (root mean square; 4% of their mean), and one of them by about 20%. Another, which moves 26 atoms, didn't converge there. At the same structures, 94 r²SCAN barriers, none of them O₂'s, differed in VASP by 0.05 eV (root mean square; 4% of their mean), and the oxide ion's by 9%. Against the RPA at the same structures, 131 barriers of F, Cl, N₂ and the oxide ion differed by 8% in r²SCAN, 4% in HSE06, 5% in DD-PBE0 and 14% in HISS (root mean squares, over their mean of 1.3 eV). These defects' prefactors weren't tested, and nor was the harmonic approximation. We know of no measured barrier or rate that is surely this defect's, so these values are unchecked."], "members": [{"member": "In:Ga:Zn = 1:0:0, cooled at 30 K/ps", "note": "Over 11 of 14 sites, with a standard error of about 0.12.", "r²SCAN": 0.94, "HSE06": 0.97, "DD-PBE0": 0.97, "HISS": 1.05, "HSE06, relaxed": 0.97}, {"member": "In:Ga:Zn = 3:1:0, cooled at 10 K/ps", "note": "Over 11 of 16 sites, with a standard error of about 0.14.", "r²SCAN": 0.92, "HSE06": 0.92, "DD-PBE0": 0.93, "HISS": 0.98, "HSE06, relaxed": 0.92}, {"member": "In:Ga:Zn = 2:1:0, cooled at 10 K/ps", "note": "Over 14 of 16 sites, with a standard error of about 0.17.", "r²SCAN": 1.08, "HSE06": 1.09, "DD-PBE0": 1.09, "HISS": 1.14, "HSE06, relaxed": 1.09}, {"member": "In:Ga:Zn = 1:1:0, cooled at 10 K/ps", "note": "Over 15 of 16 sites, with a standard error of about 0.07.", "r²SCAN": 0.99, "HSE06": 1.0, "DD-PBE0": 1.01, "HISS": 1.06, "HSE06, relaxed": 1.01}, {"member": "In:Ga:Zn = 1:2:0, cooled at 10 K/ps", "note": "Over 14 of 16 sites, with a standard error of about 0.09.", "r²SCAN": 1.08, "HSE06": 1.11, "DD-PBE0": 1.13, "HISS": 1.21, "HSE06, relaxed": 1.11}, {"member": "In:Ga:Zn = 1:5:0, cooled at 10 K/ps", "note": "Over 12 of 16 sites, with a standard error of about 0.11.", "r²SCAN": 0.84, "HSE06": 0.83, "DD-PBE0": 0.84, "HISS": 0.85, "HSE06, relaxed": 0.83}, {"member": "In:Ga:Zn = 0:1:0, cooled at 10 K/ps", "note": "Over 14 of 16 sites, with a standard error of about 0.12.", "r²SCAN": 1.01, "HSE06": 0.98, "DD-PBE0": 0.98, "HISS": 0.97, "HSE06, relaxed": 0.98}], "agreement": {"margin": 0.24, "all methods": {"on_each_member's_sign": {"agree": 7, "disagree": 0}, "on_each_pair's_order": {"agree": 0, "disagree": 0, "too_close_to_tell": 21}}, "HSE06 against r²SCAN": {"on_each_member's_sign": {"agree": 7, "disagree": 0}, "on_each_pair's_order": {"agree": 0, "disagree": 0, "too_close_to_tell": 21}, "mean_difference": 0.00571, "mean_absolute_difference_as_percent_of_the_mean_size": 1.7, "mean_absolute_difference_in_changes_between_members_as_percent_of_their_mean_size": null}, "DD-PBE0 against r²SCAN": {"on_each_member's_sign": {"agree": 7, "disagree": 0}, "on_each_pair's_order": {"agree": 0, "disagree": 0, "too_close_to_tell": 21}, "mean_difference": 0.0129, "mean_absolute_difference_as_percent_of_the_mean_size": 2.2, "mean_absolute_difference_in_changes_between_members_as_percent_of_their_mean_size": null}, "HISS against r²SCAN": {"on_each_member's_sign": {"agree": 7, "disagree": 0}, "on_each_pair's_order": {"agree": 0, "disagree": 0, "too_close_to_tell": 21}, "mean_difference": 0.0571, "mean_absolute_difference_as_percent_of_the_mean_size": 7.0, "mean_absolute_difference_in_changes_between_members_as_percent_of_their_mean_size": null}, "HSE06, relaxed against r²SCAN": {"on_each_member's_sign": {"agree": 7, "disagree": 0}, "on_each_pair's_order": {"agree": 0, "disagree": 0, "too_close_to_tell": 21}, "mean_difference": 0.00714, "mean_absolute_difference_as_percent_of_the_mean_size": 1.9, "mean_absolute_difference_in_changes_between_members_as_percent_of_their_mean_size": null}}}, {"quantity": "the mean over sites of log10 of the rate per second of the lowest hop found at charge −1 (F moves to another place), at 400 °C", "methods_and_checks": ["Plane-wave PAW DFT in our DFT code, in periodic amorphous cells of about 72 metal atoms that a learned potential quenched and r²SCAN relaxed. r²SCAN found the structures, and the hybrids are single points there. DD-PBE0 has 1/ε∞ of exact exchange, and HISS is a double range-separated hybrid. Each site is an O that was chosen at random, apart from its cell's others. \"HSE06, relaxed\" is no single point, but has each structure converged again in HSE06. At each charge DFT relaxed starting structures about the site. Where a first round of those gave a form of the wanted sort, with an even number of electrons, a learned potential proposed more. The lowest form of that sort was taken, which needn't be the lowest in the cell. Where hops were searched, it then settled, step by step, into any lower minimum that it reaches with its charge kept, either over less than 0.2 eV or, if that minimum is no hop away, by a way no higher than its lowest hop. The film wasn't annealed about it. Only the ion F⁻ was searched, between the film's atoms or in the place of an O that it pushes out. The first starts lay within about 3.5 Å of the chosen O, and were followed wherever they relaxed to. A hop moves the defect by over 1.5 Å, or changes which anions are bonded to each other. It keeps its charge all the way, and in r²SCAN has a barrier back of at least 0.15 eV. Ways on which the charge leaves for a band weren't aimed at, and don't count. A move of under 2.5 Å counts only if the ion both loses a metal and gains one. Changing places with an O was hardly searched. A hop may only cross the void that it's in, and leaving that can take several times as much, so the lowest doesn't show how mobile it is. A hop's barrier is r²SCAN's highest saddle over the start, with no zero-point energy or correction for images. Where it has several, those within 0.1 eV of that one were tested too, and some lower ones, as where its prefactor is large. Its rate adds the waiting time over any of them that lengthens the wait by a quarter or more in some method. An untested one may still be the slowest. A rate is along that one way, and counts no time in any minimum but the start. A hop's end may fall further. A single hop may be undone, so these aren't the activation energies of diffusion. A hop is a site's lowest of its sort in r²SCAN, even where the defect would sooner ionise. A site has no value where none of that sort was converged, and may have none where its search suggests a lower one, so those that have one needn't be typical. Nor has it one in a method in which the hop is shallow, with a filled level at its start or a counted saddle over the conduction edge or within 0.3 eV of it. Of a site's hops that end with the same sort of bonds among anions, only the lowest counts, and none does where a lower way was left unjoined. Rates are from harmonic transition-state theory with quantum modes and no thermal expansion, times Skodje and Truhlar's tunnelling factor for a parabolic barrier. A prefactor is one saddle's rate divided by exp(−barrier/kT), so it includes the zero-point energy, which the barrier leaves out. Every method's rate has r²SCAN's prefactor, in which any other mode within 15 cm⁻¹ of zero counts as 15. Two sites that lead to one form and hop count once. The methods share their sites, so they can agree on a difference that is only the sites' scatter. At 14 sites of seven such defects in two compositions, r²SCAN's search was repeated with about twice the starts and paths. Two, of F and Cl in an O's place, found lower starts and hadn't ended. Of the others' 14 lowest barriers, eight stayed within 0.05 eV, and six fell, by 3 to 23%, so a lower hop is often missed. Converged again in cells four times as large, in r²SCAN at the lower cutoff, 13 barriers moved by 0.06 eV (root mean square; 4% of their mean), and one of them by about 20%. Another, which moves 26 atoms, didn't converge there. At the same structures, 94 r²SCAN barriers, none of them O₂'s, differed in VASP by 0.05 eV (root mean square; 4% of their mean), and the oxide ion's by 9%. Against the RPA at the same structures, 131 barriers of F, Cl, N₂ and the oxide ion differed by 8% in r²SCAN, 4% in HSE06, 5% in DD-PBE0 and 14% in HISS (root mean squares, over their mean of 1.3 eV). These defects' prefactors weren't tested, and nor was the harmonic approximation. We know of no measured barrier or rate that is surely this defect's, so these values are unchecked."], "members": [{"member": "In:Ga:Zn = 1:0:0, cooled at 30 K/ps", "note": "Over 11 of 14 sites, with a standard error of about 0.90.", "r²SCAN": 5.6, "HSE06": 5.4, "DD-PBE0": 5.4, "HISS": 4.8, "HSE06, relaxed": 5.4}, {"member": "In:Ga:Zn = 3:1:0, cooled at 10 K/ps", "note": "Over 11 of 16 sites, with a standard error of about 0.98.", "r²SCAN": 5.8, "HSE06": 5.7, "DD-PBE0": 5.7, "HISS": 5.3, "HSE06, relaxed": 5.7}, {"member": "In:Ga:Zn = 2:1:0, cooled at 10 K/ps", "note": "Over 14 of 16 sites, with a standard error of about 1.19. At 1 of the 16 sites the hop is too fast for the theory in some method, and the mean takes its formula's rate all the same, up to kT/h.", "r²SCAN": 4.7, "HSE06": 4.6, "DD-PBE0": 4.6, "HISS": 4.2, "HSE06, relaxed": 4.6}, {"member": "In:Ga:Zn = 1:1:0, cooled at 10 K/ps", "note": "Over 15 of 16 sites, with a standard error of about 0.50.", "r²SCAN": 5.4, "HSE06": 5.3, "DD-PBE0": 5.2, "HISS": 4.9, "HSE06, relaxed": 5.3}, {"member": "In:Ga:Zn = 1:2:0, cooled at 10 K/ps", "note": "Over 14 of 16 sites, with a standard error of about 0.71.", "r²SCAN": 5.0, "HSE06": 4.8, "DD-PBE0": 4.6, "HISS": 4.1, "HSE06, relaxed": 4.8}, {"member": "In:Ga:Zn = 1:5:0, cooled at 10 K/ps", "note": "Over 12 of 16 sites, with a standard error of about 0.85.", "r²SCAN": 6.5, "HSE06": 6.6, "DD-PBE0": 6.6, "HISS": 6.5, "HSE06, relaxed": 6.6}, {"member": "In:Ga:Zn = 0:1:0, cooled at 10 K/ps", "note": "Over 14 of 16 sites, with a standard error of about 0.96.", "r²SCAN": 5.3, "HSE06": 5.5, "DD-PBE0": 5.5, "HISS": 5.5, "HSE06, relaxed": 5.5}], "agreement": {"margin": 1.68, "all methods": {"on_each_member's_sign": {"agree": 7, "disagree": 0}, "on_each_pair's_order": {"agree": 1, "disagree": 0, "too_close_to_tell": 20}}, "HSE06 against r²SCAN": {"on_each_member's_sign": {"agree": 7, "disagree": 0}, "on_each_pair's_order": {"agree": 1, "disagree": 0, "too_close_to_tell": 20}, "mean_difference": -0.0571, "mean_absolute_difference_as_percent_of_the_mean_size": 2.6, "mean_absolute_difference_in_changes_between_members_as_percent_of_their_mean_size": null}, "DD-PBE0 against r²SCAN": {"on_each_member's_sign": {"agree": 7, "disagree": 0}, "on_each_pair's_order": {"agree": 1, "disagree": 0, "too_close_to_tell": 20}, "mean_difference": -0.1, "mean_absolute_difference_as_percent_of_the_mean_size": 3.4, "mean_absolute_difference_in_changes_between_members_as_percent_of_their_mean_size": null}, "HISS against r²SCAN": {"on_each_member's_sign": {"agree": 7, "disagree": 0}, "on_each_pair's_order": {"agree": 1, "disagree": 0, "too_close_to_tell": 20}, "mean_difference": -0.429, "mean_absolute_difference_as_percent_of_the_mean_size": 8.9, "mean_absolute_difference_in_changes_between_members_as_percent_of_their_mean_size": null}, "HSE06, relaxed against r²SCAN": {"on_each_member's_sign": {"agree": 7, "disagree": 0}, "on_each_pair's_order": {"agree": 1, "disagree": 0, "too_close_to_tell": 20}, "mean_difference": -0.0571, "mean_absolute_difference_as_percent_of_the_mean_size": 2.6, "mean_absolute_difference_in_changes_between_members_as_percent_of_their_mean_size": null}}}, {"quantity": "the mean over sites of the formation energy at charge −1, in eV", "methods_and_checks": ["Plane-wave PAW DFT in our DFT code, in periodic amorphous cells of about 72 metal atoms that a learned potential quenched and r²SCAN relaxed. r²SCAN found the structures, and the hybrids are single points there. DD-PBE0 has 1/ε∞ of exact exchange, and HISS is a double range-separated hybrid. Each site is an O that was chosen at random, apart from its cell's others. \"HSE06, relaxed\" is no single point, but has each structure converged again in HSE06. At each charge DFT relaxed starting structures about the site. Where a first round of those gave a form of the wanted sort, with an even number of electrons, a learned potential proposed more. The lowest form of that sort was taken, which needn't be the lowest in the cell. Where hops were searched, it then settled, step by step, into any lower minimum that it reaches with its charge kept, either over less than 0.2 eV or, if that minimum is no hop away, by a way no higher than its lowest hop. The film wasn't annealed about it. Only the ion F⁻ was searched, between the film's atoms or in the place of an O that it pushes out. The first starts lay within about 3.5 Å of the chosen O, and were followed wherever they relaxed to. A formation energy has the Fermi level at the same method's conduction edge, counts F from ½F₂ at rest, and has Kumagai and Oba's correction for a charge's images. A site that has no such form, as one that traps nothing, has no value. Two sites that lead to one form count once. The methods share their sites, so they can agree on a difference that is only the sites' scatter. At 30 sites of ten such defects in three compositions, r²SCAN's search was repeated with up to twice the starts and other random shakes. Of their 55 forms, 51 kept their energy within 0.05 eV. The other four differed by 0.3 to 0.5 eV (20 to 35% of r²SCAN's mean gap), two each way, so a search can miss a lower form. In cells four times as large, relaxed again in r²SCAN at the lower cutoff and with no new search, 55 formation energies moved by 0.13 eV, and 39 levels by 0.12 (root mean squares; both about 9% of that gap). Those of charged added O, of two holes and of two trapped electrons moved by up to 0.5. At the same structures, 16 r²SCAN levels differed in VASP by 0.04 eV, and 47 formation energies by 0.08 (root mean squares; 3 and 6% of that gap). No energy or level of this defect in an amorphous film was compared with a measurement, so those and their trends with composition are unchecked. In crystals, the enthalpies of making ZnF₂ and GaF₃ from their metals' oxides and F₂, with O₂ given off, were compared with measured ones, at 298 K and with r²SCAN's harmonic modes. HSE06's were 2.5% off (0.05 eV for each F; a root mean square), within our bar of 0.2 eV, r²SCAN's and DD-PBE0's 3%, and HISS's 6%. HSE06's gap of amorphous InGaZnO₄ is 21% under measured ones, and DD-PBE0's and HISS's are 8 to 9% over."], "members": [{"member": "In:Ga:Zn = 1:0:0, cooled at 30 K/ps", "note": "Over 12 of 14 sites, with a standard error of about 0.09. Hops were searched at 14 sites, which lets a form settle lower.", "r²SCAN": -2.91, "HSE06": -2.79, "DD-PBE0": -3.08, "HISS": -3.49, "HSE06, relaxed": -2.82}, {"member": "In:Ga:Zn = 3:1:0, cooled at 10 K/ps", "note": "Over 13 of 16 sites, with a standard error of about 0.06. Hops were searched at 16 sites, which lets a form settle lower.", "r²SCAN": -2.74, "HSE06": -2.65, "DD-PBE0": -2.99, "HISS": -3.34, "HSE06, relaxed": -2.68}, {"member": "In:Ga:Zn = 2:1:0, cooled at 10 K/ps", "note": "Over 15 of 16 sites, with a standard error of about 0.08. Hops were searched at 16 sites, which lets a form settle lower.", "r²SCAN": -2.86, "HSE06": -2.76, "DD-PBE0": -3.13, "HISS": -3.44, "HSE06, relaxed": -2.79}, {"member": "In:Ga:Zn = 1:1:0, cooled at 10 K/ps", "note": "Over 16 of 16 sites, with a standard error of about 0.04. Hops were searched at 16 sites, which lets a form settle lower.", "r²SCAN": -3.06, "HSE06": -2.97, "DD-PBE0": -3.41, "HISS": -3.59, "HSE06, relaxed": -3.02}, {"member": "In:Ga:Zn = 1:2:0, cooled at 10 K/ps", "note": "Over 15 of 16 sites, with a standard error of about 0.06. Hops were searched at 15 sites, which lets a form settle lower.", "r²SCAN": -3.24, "HSE06": -3.19, "DD-PBE0": -3.68, "HISS": -3.84, "HSE06, relaxed": -3.21}, {"member": "In:Ga:Zn = 1:5:0, cooled at 10 K/ps", "note": "Over 13 of 16 sites, with a standard error of about 0.06. Hops were searched at 16 sites, which lets a form settle lower.", "r²SCAN": -3.36, "HSE06": -3.34, "DD-PBE0": -3.9, "HISS": -3.95, "HSE06, relaxed": -3.37}, {"member": "In:Ga:Zn = 0:1:0, cooled at 10 K/ps", "note": "Over 16 of 16 sites, with a standard error of about 0.07. Hops were searched at 16 sites, which lets a form settle lower.", "r²SCAN": -3.69, "HSE06": -3.7, "DD-PBE0": -4.31, "HISS": -4.33, "HSE06, relaxed": -3.72}], "agreement": {"margin": 0.12, "all methods": {"on_each_member's_sign": {"agree": 7, "disagree": 0}, "on_each_pair's_order": {"agree": 16, "disagree": 0, "too_close_to_tell": 5}}, "HSE06 against r²SCAN": {"on_each_member's_sign": {"agree": 7, "disagree": 0}, "on_each_pair's_order": {"agree": 18, "disagree": 0, "too_close_to_tell": 3}, "mean_difference": 0.0657, "mean_absolute_difference_as_percent_of_the_mean_size": 2.2, "mean_absolute_difference_in_changes_between_members_as_percent_of_their_mean_size": 14.1}, "DD-PBE0 against r²SCAN": {"on_each_member's_sign": {"agree": 7, "disagree": 0}, "on_each_pair's_order": {"agree": 17, "disagree": 0, "too_close_to_tell": 4}, "mean_difference": -0.377, "mean_absolute_difference_as_percent_of_the_mean_size": 12.1, "mean_absolute_difference_in_changes_between_members_as_percent_of_their_mean_size": 50.2}, "HISS against r²SCAN": {"on_each_member's_sign": {"agree": 7, "disagree": 0}, "on_each_pair's_order": {"agree": 17, "disagree": 0, "too_close_to_tell": 4}, "mean_difference": -0.589, "mean_absolute_difference_as_percent_of_the_mean_size": 18.8, "mean_absolute_difference_in_changes_between_members_as_percent_of_their_mean_size": 9.3}, "HSE06, relaxed against r²SCAN": {"on_each_member's_sign": {"agree": 7, "disagree": 0}, "on_each_pair's_order": {"agree": 18, "disagree": 0, "too_close_to_tell": 3}, "mean_difference": 0.0357, "mean_absolute_difference_as_percent_of_the_mean_size": 1.5, "mean_absolute_difference_in_changes_between_members_as_percent_of_their_mean_size": 13.2}}}]}